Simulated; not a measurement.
{"material": "amorphous La₀.₇Si₀.₃O₁.₄₁N₀.₁₆ on GaN", "family": "amorphous insulators on GaN and silicon carbide", "design": {"channel": "GaN", "host": "La", "guest": "Si", "share": 0.3, "nitrogen": 0.1}, "what": "one periodic stack of amorphous La₀.₇Si₀.₃O₁.₄₁N₀.₁₆ and GaN(0001), with two interfaces", "formula": "Ga120La28H18N128O63Si12", "method": "Quenched from the melt with the learned potential PET-MAD, and partly relaxed in r²SCAN with the channel's inner planes held. The barriers use this stack's line-up, HSE06 edges for the channel, and dielectric-dependent PBE0 edges for the vibrating glass. The channel is two mirrored halves, whose backs are capped with hydrogen and face each other across a gap.", "check_against_measurements": {"summary": "Barriers for holes were compared with 18 photoemission values from three groups, mostly of simple oxides on GaN. A change of insulator within one group's values was 0.63 eV off, against 1.03 eV for predicting no change, but among the metal oxides alone it was hardly better than predicting no change. Barriers for electrons failed the same check (1.6 eV off, no better than no change), and oxynitrides, the interface's own dipole and the other properties are unchecked.", "properties": {"barrier for holes": {"bar": "missed, with an error in a change of 0.63 eV, where 0.5 was allowed and predicting no change gives 1.03", "least_change_taken_as_resolved": "0.65 eV"}}, "failed": {"barrier for electrons": "an error in a change of 1.63 eV, against a bar of 0.50 and 1.60 for predicting no change"}}, "known_limit": "Against 12 measured cases on GaN and SiC, ten of this method's conduction edges were within about 0.8 eV, as often high as low. MgO's was about 3 eV too low, and that of an oxide of Al and Ti 1.5 eV too high. So a change in the barrier for electrons between insulators was no better than predicting none.", "caveats": ["By our own rule, a cell is partly crystallised if its cations' strongest Bragg peak is over half a perfect crystal's. Glassy ones have 0.15 to 0.4 of it, and some lie between.", "The hybrid's gaps of these glasses can miss those of real films by about 2 eV either way. Silica's is 9.9 eV against a measured 8.9 (Afanas'ev and Stesmans, 2000), and MgO's barriers on GaN are 2.3 eV for holes and 0.1 for electrons, against a measured 1.2 and 2.8 (Supardan and colleagues, 2019)."], "against_photoemission": "This very pair wasn't compared. In the check's La₂O₃ on GaN, the barrier for holes is 0.97 eV below one group's measured value. Nitrogen moves the valence edge, and this design may miss by another amount.", "quench_ps": 13.8, "partly_crystallised": false, "strongest_bragg_peak_of_the_cations": 0.253, "barriers_ev": {"electrons": 1.886, "holes": 0.29}, "r2scan_gap_at_one_k_point_ev": 1.632, "largest_force_left_ev_angstrom": 0.092, "structure_from_learned_potential": {"lattice_angstrom": [[9.567, 5.524, 0.0], [-9.567, 5.524, 0.0], [0.0, 0.0, 46.967]], "sites_fractional": [["Ga", 0.0054, 0.5009, 0.5941], ["Ga", 0.1767, 0.8372, 0.5979], ["Ga", 0.9947, 0.0026, 0.5959], ["Ga", 0.1692, 0.3316, 0.5886], ["Ga", 0.3371, 0.6694, 0.595], ["Ga", 0.3367, 0.1649, 0.5991], ["Ga", 0.5042, 0.4965, 0.5992], ["Ga", 0.6661, 0.8254, 0.5979], ["Ga", 0.5036, 0.9966, 0.6017], ["Ga", 0.6739, 0.3361, 0.6006], ["Ga", 0.8475, 0.6703, 0.5944], ["Ga", 0.8345, 0.1668, 0.5981], ["N", 0.1706, 0.6692, 0.5822], ["N", 0.3405, 0.0014, 0.5846], ["N", 0.17, 0.1651, 0.5833], ["N", 0.338, 0.5002, 0.5839], ["N", 0.505, 0.8339, 0.5836], ["N", 0.5036, 0.3312, 0.5853], ["N", 0.6723, 0.6615, 0.5842], ["N", 0.8271, 0.9979, 0.5831], ["N", 0.6665, 0.1663, 0.5856], ["N", 0.8364, 0.4979, 0.583], ["N", 0.0106, 0.842, 0.5834], ["N", 0.0019, 0.3318, 0.5829], ["Ga", 0.1674, 0.6681, 0.5412], ["Ga", 0.3352, 0.0002, 0.5429], ["Ga", 0.1676, 0.164, 0.5411], ["Ga", 0.3364, 0.5023, 0.5411], ["Ga", 0.5019, 0.8356, 0.5423], ["Ga", 0.501, 0.3328, 0.5432], ["Ga", 0.6671, 0.6663, 0.5422], ["Ga", 0.8316, 0.9995, 0.5419], ["Ga", 0.6653, 0.1661, 0.5435], ["Ga", 0.8319, 0.4985, 0.5416], ["Ga", 0.0023, 0.8348, 0.5417], ["Ga", 0.9978, 0.3324, 0.5406], ["N", 0.0, 0.5, 0.5285], ["N", 0.1667, 0.8333, 0.5285], ["N", 0.0, 0.0, 0.5285], ["N", 0.1667, 0.3333, 0.5285], ["N", 0.3333, 0.6667, 0.5285], ["N", 0.3333, 0.1667, 0.5285], ["N", 0.5, 0.5, 0.5285], ["N", 0.6667, 0.8333, 0.5285], ["N", 0.5, 0.0, 0.5285], ["N", 0.6667, 0.3333, 0.5285], ["N", 0.8333, 0.6667, 0.5285], ["N", 0.8333, 0.1667, 0.5285], ["Ga", 0.0, 0.5, 0.4868], ["Ga", 0.1667, 0.8333, 0.4868], ["Ga", 0.0, 0.0, 0.4868], ["Ga", 0.1667, 0.3333, 0.4868], ["Ga", 0.3333, 0.6667, 0.4868], ["Ga", 0.3333, 0.1667, 0.4868], ["Ga", 0.5, 0.5, 0.4868], ["Ga", 0.6667, 0.8333, 0.4868], ["Ga", 0.5, 0.0, 0.4868], ["Ga", 0.6667, 0.3333, 0.4868], ["Ga", 0.8333, 0.6667, 0.4868], ["Ga", 0.8333, 0.1667, 0.4868], ["N", 0.1667, 0.6667, 0.4732], ["N", 0.3333, 1.0, 0.4732], ["N", 0.1667, 0.1667, 0.4732], ["N", 0.3333, 0.5, 0.4732], ["N", 0.5, 0.8333, 0.4732], ["N", 0.5, 0.3333, 0.4732], ["N", 0.6667, 0.6667, 0.4732], ["N", 0.8333, 1.0, 0.4732], ["N", 0.6667, 0.1667, 0.4732], ["N", 0.8333, 0.5, 0.4732], ["N", 0.0, 0.8333, 0.4732], ["N", 1.0, 0.3333, 0.4732], ["Ga", 0.1667, 0.6667, 0.4315], ["Ga", 0.3333, 1.0, 0.4315], ["Ga", 0.1667, 0.1667, 0.4315], ["Ga", 0.3333, 0.5, 0.4315], ["Ga", 0.5, 0.8333, 0.4315], ["Ga", 0.5, 0.3333, 0.4315], ["Ga", 0.6667, 0.6667, 0.4315], ["Ga", 0.8333, 1.0, 0.4315], ["Ga", 0.6667, 0.1667, 0.4315], ["Ga", 0.8333, 0.5, 0.4315], ["Ga", 0.0, 0.8333, 0.4315], ["Ga", 1.0, 0.3333, 0.4315], ["N", 0.0, 0.5, 0.4179], ["N", 0.1667, 0.8333, 0.4179], ["N", 0.0, 0.0, 0.4179], ["N", 0.1667, 0.3333, 0.4179], ["N", 0.3333, 0.6667, 0.4179], ["N", 0.3333, 0.1667, 0.4179], ["N", 0.5, 0.5, 0.4179], ["N", 0.6667, 0.8333, 0.4179], ["N", 0.5, 0.0, 0.4179], ["N", 0.6667, 0.3333, 0.4179], ["N", 0.8333, 0.6667, 0.4179], ["N", 0.8333, 0.1667, 0.4179], ["Ga", 0.0, 0.5, 0.3762], ["Ga", 0.1667, 0.8333, 0.3762], ["Ga", 0.0, 0.0, 0.3762], ["Ga", 0.1667, 0.3333, 0.3762], ["Ga", 0.3333, 0.6667, 0.3762], ["Ga", 0.3333, 0.1667, 0.3762], ["Ga", 0.5, 0.5, 0.3762], ["Ga", 0.6667, 0.8333, 0.3762], ["Ga", 0.5, 0.0, 0.3762], ["Ga", 0.6667, 0.3333, 0.3762], ["Ga", 0.8333, 0.6667, 0.3762], ["Ga", 0.8333, 0.1667, 0.3762], ["N", 0.1667, 0.6667, 0.3626], ["N", 0.3333, 1.0, 0.3626], ["N", 0.1667, 0.1667, 0.3626], ["N", 0.3333, 0.5, 0.3626], ["N", 0.5, 0.8333, 0.3626], ["N", 0.5, 0.3333, 0.3626], ["N", 0.6667, 0.6667, 0.3626], ["N", 0.8333, 1.0, 0.3626], ["N", 0.6667, 0.1667, 0.3626], ["N", 0.8333, 0.5, 0.3626], ["N", 0.0, 0.8333, 0.3626], ["N", 1.0, 0.3333, 0.3626], ["H", 0.3333, 1.0, 0.3409], ["H", 0.1667, 0.1667, 0.3409], ["H", 0.3333, 0.5, 0.3409], ["H", 0.5, 0.8333, 0.3409], ["H", 0.6667, 0.6667, 0.3409], ["H", 0.6667, 0.1667, 0.3409], ["H", 0.8333, 0.5, 0.3409], ["H", 0.0, 0.8333, 0.3409], ["H", 1.0, 0.3333, 0.3409], ["Ga", 0.0007, 0.5012, 0.9979], ["Ga", 0.1653, 0.8299, 1.0], ["Ga", 0.0002, 0.9994, 0.0029], ["Ga", 0.1661, 0.3317, 0.9992], ["Ga", 0.3386, 0.6765, 0.9976], ["Ga", 0.333, 0.1671, 0.0026], ["Ga", 0.5018, 0.5043, 1.0], ["Ga", 0.6732, 0.8314, 0.0013], ["Ga", 0.5002, 0.9967, 0.0064], ["Ga", 0.6629, 0.333, 0.9975], ["Ga", 0.8342, 0.6624, 0.0047], ["Ga", 0.825, 0.1601, 0.9964], ["N", 0.1675, 0.667, 0.0134], ["N", 0.3325, 0.9971, 0.0139], ["N", 0.167, 0.1677, 0.015], ["N", 0.3337, 0.5039, 0.0121], ["N", 0.5081, 0.8347, 0.0148], ["N", 0.4987, 0.3357, 0.0132], ["N", 0.6663, 0.6644, 0.0155], ["N", 0.8341, 0.0011, 0.0137], ["N", 0.6649, 0.1677, 0.0131], ["N", 0.8317, 0.4923, 0.0138], ["N", 0.0016, 0.8322, 0.0149], ["N", 0.995, 0.3292, 0.0112], ["Ga", 0.1666, 0.6661, 0.0548], ["Ga", 0.3319, 0.9991, 0.0563], ["Ga", 0.1666, 0.1678, 0.0561], ["Ga", 0.3333, 0.5006, 0.0544], ["Ga", 0.5005, 0.8316, 0.0563], ["Ga", 0.501, 0.3347, 0.0552], ["Ga", 0.6659, 0.6661, 0.0564], ["Ga", 0.8331, 0.0009, 0.0554], ["Ga", 0.6688, 0.1689, 0.0553], ["Ga", 0.8336, 0.4977, 0.0553], ["Ga", 0.0008, 0.8335, 0.0562], ["Ga", 0.9992, 0.3328, 0.0538], ["N", 0.0, 0.5, 0.0689], ["N", 0.1667, 0.8333, 0.0689], ["N", 0.0, 0.0, 0.0689], ["N", 0.1667, 0.3333, 0.0689], ["N", 0.3333, 0.6667, 0.0689], ["N", 0.3333, 0.1667, 0.0689], ["N", 0.5, 0.5, 0.0689], ["N", 0.6667, 0.8333, 0.0689], ["N", 0.5, 0.0, 0.0689], ["N", 0.6667, 0.3333, 0.0689], ["N", 0.8333, 0.6667, 0.0689], ["N", 0.8333, 0.1667, 0.0689], ["Ga", 0.0, 0.5, 0.1106], ["Ga", 0.1667, 0.8333, 0.1106], ["Ga", 0.0, 0.0, 0.1106], ["Ga", 0.1667, 0.3333, 0.1106], ["Ga", 0.3333, 0.6667, 0.1106], ["Ga", 0.3333, 0.1667, 0.1106], ["Ga", 0.5, 0.5, 0.1106], ["Ga", 0.6667, 0.8333, 0.1106], ["Ga", 0.5, 0.0, 0.1106], ["Ga", 0.6667, 0.3333, 0.1106], ["Ga", 0.8333, 0.6667, 0.1106], ["Ga", 0.8333, 0.1667, 0.1106], ["N", 0.1667, 0.6667, 0.1242], ["N", 0.3333, 1.0, 0.1242], ["N", 0.1667, 0.1667, 0.1242], ["N", 0.3333, 0.5, 0.1242], ["N", 0.5, 0.8333, 0.1242], ["N", 0.5, 0.3333, 0.1242], ["N", 0.6667, 0.6667, 0.1242], ["N", 0.8333, 1.0, 0.1242], ["N", 0.6667, 0.1667, 0.1242], ["N", 0.8333, 0.5, 0.1242], ["N", 0.0, 0.8333, 0.1242], ["N", 1.0, 0.3333, 0.1242], ["Ga", 0.1667, 0.6667, 0.1659], ["Ga", 0.3333, 1.0, 0.1659], ["Ga", 0.1667, 0.1667, 0.1659], ["Ga", 0.3333, 0.5, 0.1659], ["Ga", 0.5, 0.8333, 0.1659], ["Ga", 0.5, 0.3333, 0.1659], ["Ga", 0.6667, 0.6667, 0.1659], ["Ga", 0.8333, 1.0, 0.1659], ["Ga", 0.6667, 0.1667, 0.1659], ["Ga", 0.8333, 0.5, 0.1659], ["Ga", 0.0, 0.8333, 0.1659], ["Ga", 1.0, 0.3333, 0.1659], ["N", 0.0, 0.5, 0.1795], ["N", 0.1667, 0.8333, 0.1795], ["N", 0.0, 0.0, 0.1795], ["N", 0.1667, 0.3333, 0.1795], ["N", 0.3333, 0.6667, 0.1795], ["N", 0.3333, 0.1667, 0.1795], ["N", 0.5, 0.5, 0.1795], ["N", 0.6667, 0.8333, 0.1795], ["N", 0.5, 0.0, 0.1795], ["N", 0.6667, 0.3333, 0.1795], ["N", 0.8333, 0.6667, 0.1795], ["N", 0.8333, 0.1667, 0.1795], ["Ga", 0.0, 0.5, 0.2212], ["Ga", 0.1667, 0.8333, 0.2212], ["Ga", 0.0, 0.0, 0.2212], ["Ga", 0.1667, 0.3333, 0.2212], ["Ga", 0.3333, 0.6667, 0.2212], ["Ga", 0.3333, 0.1667, 0.2212], ["Ga", 0.5, 0.5, 0.2212], ["Ga", 0.6667, 0.8333, 0.2212], ["Ga", 0.5, 0.0, 0.2212], ["Ga", 0.6667, 0.3333, 0.2212], ["Ga", 0.8333, 0.6667, 0.2212], ["Ga", 0.8333, 0.1667, 0.2212], ["N", 0.1667, 0.6667, 0.2348], ["N", 0.3333, 1.0, 0.2348], ["N", 0.1667, 0.1667, 0.2348], ["N", 0.3333, 0.5, 0.2348], ["N", 0.5, 0.8333, 0.2348], ["N", 0.5, 0.3333, 0.2348], ["N", 0.6667, 0.6667, 0.2348], ["N", 0.8333, 1.0, 0.2348], ["N", 0.6667, 0.1667, 0.2348], ["N", 0.8333, 0.5, 0.2348], ["N", 0.0, 0.8333, 0.2348], ["N", 1.0, 0.3333, 0.2348], ["H", 0.3333, 1.0, 0.2565], ["H", 0.1667, 0.1667, 0.2565], ["H", 0.3333, 0.5, 0.2565], ["H", 0.5, 0.8333, 0.2565], ["H", 0.6667, 0.6667, 0.2565], ["H", 0.6667, 0.1667, 0.2565], ["H", 0.8333, 0.5, 0.2565], ["H", 0.0, 0.8333, 0.2565], ["H", 1.0, 0.3333, 0.2565], ["Si", 0.1634, 0.0088, 0.9507], ["Si", 0.9606, 0.4192, 0.8868], ["O", 0.9914, 0.6199, 0.68], ["O", 0.0216, 0.5205, 0.6334], ["La", 0.371, 0.3263, 0.9284], ["O", 0.3154, 0.1468, 0.6381], ["O", 0.2797, 0.7174, 0.7602], ["O", 0.8435, 0.7714, 0.8246], ["La", 0.7986, 0.3523, 0.8293], ["La", 0.4429, 0.6399, 0.7431], ["La", 0.2131, 0.5317, 0.9349], ["O", 0.3846, 0.5348, 0.7881], ["Si", 0.2476, 0.0768, 0.7245], ["La", 0.3443, 0.3151, 0.7742], ["La", 0.5844, 0.6188, 0.8183], ["O", 0.0588, 0.7977, 0.8823], ["N", 0.5302, 0.5723, 0.7009], ["O", 0.7806, 0.1131, 0.9586], ["Si", 0.3429, 0.8137, 0.6513], ["O", 0.2398, 0.1967, 0.7039], ["O", 0.8521, 0.8672, 0.6839], ["O", 0.6982, 0.8058, 0.9621], ["O", 0.9809, 0.5275, 0.744], ["O", 0.7984, 0.986, 0.8948], ["La", 0.3456, 0.5198, 0.6682], ["O", 0.6018, 0.7489, 0.8617], ["O", 0.7466, 0.6803, 0.9171], ["O", 0.8223, 0.4305, 0.8792], ["O", 0.21, 0.8911, 0.8229], ["O", 0.1607, 0.0397, 0.9175], ["O", 0.1891, 0.3164, 0.9015], ["O", 0.1978, 0.0861, 0.7564], ["La", 0.142, 0.7248, 0.7206], ["O", 0.8479, 0.1931, 0.6367], ["O", 0.3746, 0.5214, 0.8513], ["O", 0.4484, 0.2332, 0.8973], ["O", 0.662, 0.7933, 0.6366], ["N", 0.6206, 0.4027, 0.8125], ["O", 0.0203, 0.5368, 0.9593], ["La", 0.2824, 0.0375, 0.8716], ["O", 0.6932, 0.3548, 0.64], ["Si", 0.494, 0.2307, 0.8162], ["La", 0.8346, 0.5818, 0.7717], ["La", 0.6317, 0.9841, 0.8582], ["N", 0.1858, 0.8122, 0.6404], ["O", 0.4656, 0.1438, 0.7856], ["O", 0.4927, 0.4922, 0.6382], ["Si", 0.9076, 0.1676, 0.799], ["N", 0.3716, 0.7775, 0.8514], ["O", 0.1525, 0.8607, 0.96], ["Si", 0.6959, 0.6646, 0.9499], ["Si", 0.6182, 0.5066, 0.7197], ["O", 0.6006, 0.9575, 0.7577], ["O", 0.627, 0.3763, 0.7054], ["La", 0.8962, 0.8937, 0.7312], ["N", 0.4877, 0.9677, 0.6425], ["O", 0.9922, 0.8024, 0.7655], ["O", 0.8502, 0.0161, 0.7823], ["La", 0.3925, 0.8994, 0.7965], ["Si", 0.6795, 0.9052, 0.7792], ["La", 0.8661, 0.8396, 0.8727], ["La", 0.1082, 0.4707, 0.774], ["O", 0.5382, 0.1386, 0.838], ["N", 0.2257, 0.3983, 0.7379], ["O", 0.5585, 0.466, 0.7524], ["O", 0.176, 0.3267, 0.9601], ["O", 0.397, 0.0866, 0.7203], ["O", 0.9714, 0.0234, 0.6337], ["La", 0.9651, 0.1357, 0.9279], ["N", 0.6994, 0.1611, 0.6938], ["O", 0.4061, 0.6581, 0.9016], ["O", 0.8197, 0.6509, 0.9657], ["O", 0.9102, 0.6899, 0.6333], ["O", 0.3411, 0.2136, 0.8261], ["La", 0.173, 0.2957, 0.853], ["O", 0.1192, 0.34, 0.6832], ["O", 0.081, 0.5698, 0.8991], ["O", 0.8372, 0.1408, 0.8304], ["La", 0.5568, 0.8613, 0.9307], ["O", 0.5975, 0.8742, 0.809], ["La", 0.107, 0.9958, 0.6615], ["O", 0.6307, 0.3161, 0.9595], ["La", 0.6603, 0.2475, 0.9179], ["O", 0.5397, 0.5342, 0.9591], ["O", 0.3077, 0.1388, 0.9634], ["O", 0.8624, 0.2668, 0.782], ["La", 0.7433, 0.9931, 0.6634], ["O", 0.0232, 0.0038, 0.9636], ["La", 0.7146, 0.6415, 0.6631], ["Si", 0.4269, 0.6723, 0.8669], ["O", 0.9109, 0.3015, 0.9107], ["O", 0.0249, 0.4035, 0.8569], ["La", 0.9801, 0.678, 0.928], ["O", 0.7817, 0.6348, 0.7239], ["O", 0.9807, 0.5487, 0.808], ["O", 0.6749, 0.7649, 0.7675], ["O", 0.1243, 0.9282, 0.711], ["La", 0.6387, 0.1802, 0.7372], ["La", 0.1235, 0.6802, 0.8493], ["La", 0.5152, 0.1905, 0.6678], ["O", 0.0774, 0.2381, 0.8008], ["La", 0.8935, 0.353, 0.6724], ["O", 0.9866, 0.1342, 0.7205], ["La", 0.0583, 0.9564, 0.8046], ["Si", 0.1358, 0.2711, 0.7132], ["N", 0.3691, 0.7325, 0.9597], ["Si", 0.0314, 0.6613, 0.647], ["O", 0.0808, 0.0457, 0.8545], ["O", 0.5451, 0.0234, 0.9013], ["O", 0.3366, 0.677, 0.6344], ["O", 0.3239, 0.7526, 0.6845]]}, "structure_after_r2scan": {"lattice_angstrom": [[9.567, 5.524, 0.0], [-9.567, 5.524, 0.0], [0.0, 0.0, 46.967]], "sites_fractional": [["Ga", 0.0019, 0.5018, 0.5947], ["Ga", 0.1727, 0.8376, 0.598], ["Ga", 0.9918, 0.0041, 0.5952], ["Ga", 0.1661, 0.3317, 0.5898], ["Ga", 0.3338, 0.6702, 0.5959], ["Ga", 0.3319, 0.165, 0.5988], ["Ga", 0.4992, 0.4969, 0.5999], ["Ga", 0.6633, 0.8282, 0.5981], ["Ga", 0.4986, 0.9968, 0.6021], ["Ga", 0.6696, 0.3353, 0.6], ["Ga", 0.8426, 0.6704, 0.5944], ["Ga", 0.8301, 0.1657, 0.5993], ["N", 0.1675, 0.6693, 0.5824], ["N", 0.3365, 0.0015, 0.5844], ["N", 0.1674, 0.1666, 0.5826], ["N", 0.3342, 0.5012, 0.5841], ["N", 0.5007, 0.8339, 0.5837], ["N", 0.4995, 0.3324, 0.5851], ["N", 0.6684, 0.6624, 0.5845], ["N", 0.8238, 0.9992, 0.5827], ["N", 0.6631, 0.1655, 0.5854], ["N", 0.8337, 0.4989, 0.5828], ["N", 0.007, 0.842, 0.5832], ["N", 0.9984, 0.3319, 0.5837], ["Ga", 0.1672, 0.6681, 0.5416], ["Ga", 0.3348, 0.0001, 0.5431], ["Ga", 0.1676, 0.1649, 0.5411], ["Ga", 0.3358, 0.5023, 0.5416], ["Ga", 0.5012, 0.8355, 0.5427], ["Ga", 0.5004, 0.3331, 0.5434], ["Ga", 0.6665, 0.6663, 0.5426], ["Ga", 0.8308, 0.9998, 0.542], ["Ga", 0.6647, 0.1657, 0.5438], ["Ga", 0.8317, 0.4987, 0.5418], ["Ga", 0.0021, 0.8349, 0.5418], ["Ga", 0.9974, 0.3323, 0.5414], ["N", 0.0, 0.5, 0.5285], ["N", 0.1667, 0.8333, 0.5285], ["N", 0.0, 0.0, 0.5285], ["N", 0.1667, 0.3333, 0.5285], ["N", 0.3333, 0.6667, 0.5285], ["N", 0.3333, 0.1667, 0.5285], ["N", 0.5, 0.5, 0.5285], ["N", 0.6667, 0.8333, 0.5285], ["N", 0.5, 0.0, 0.5285], ["N", 0.6667, 0.3333, 0.5285], ["N", 0.8333, 0.6667, 0.5285], ["N", 0.8333, 0.1667, 0.5285], ["Ga", 0.0, 0.5, 0.4868], ["Ga", 0.1667, 0.8333, 0.4868], ["Ga", 0.0, 0.0, 0.4868], ["Ga", 0.1667, 0.3333, 0.4868], ["Ga", 0.3333, 0.6667, 0.4868], ["Ga", 0.3333, 0.1667, 0.4868], ["Ga", 0.5, 0.5, 0.4868], ["Ga", 0.6667, 0.8333, 0.4868], ["Ga", 0.5, 0.0, 0.4868], ["Ga", 0.6667, 0.3333, 0.4868], ["Ga", 0.8333, 0.6667, 0.4868], ["Ga", 0.8333, 0.1667, 0.4868], ["N", 0.1667, 0.6667, 0.4732], ["N", 0.3333, 1.0, 0.4732], ["N", 0.1667, 0.1667, 0.4732], ["N", 0.3333, 0.5, 0.4732], ["N", 0.5, 0.8333, 0.4732], ["N", 0.5, 0.3333, 0.4732], ["N", 0.6667, 0.6667, 0.4732], ["N", 0.8333, 1.0, 0.4732], ["N", 0.6667, 0.1667, 0.4732], ["N", 0.8333, 0.5, 0.4732], ["N", 0.0, 0.8333, 0.4732], ["N", 1.0, 0.3333, 0.4732], ["Ga", 0.1667, 0.6667, 0.4315], ["Ga", 0.3333, 1.0, 0.4315], ["Ga", 0.1667, 0.1667, 0.4315], ["Ga", 0.3333, 0.5, 0.4315], ["Ga", 0.5, 0.8333, 0.4315], ["Ga", 0.5, 0.3333, 0.4315], ["Ga", 0.6667, 0.6667, 0.4315], ["Ga", 0.8333, 1.0, 0.4315], ["Ga", 0.6667, 0.1667, 0.4315], ["Ga", 0.8333, 0.5, 0.4315], ["Ga", 0.0, 0.8333, 0.4315], ["Ga", 1.0, 0.3333, 0.4315], ["N", 0.0, 0.5, 0.4179], ["N", 0.1667, 0.8333, 0.4179], ["N", 0.0, 0.0, 0.4179], ["N", 0.1667, 0.3333, 0.4179], ["N", 0.3333, 0.6667, 0.4179], ["N", 0.3333, 0.1667, 0.4179], ["N", 0.5, 0.5, 0.4179], ["N", 0.6667, 0.8333, 0.4179], ["N", 0.5, 0.0, 0.4179], ["N", 0.6667, 0.3333, 0.4179], ["N", 0.8333, 0.6667, 0.4179], ["N", 0.8333, 0.1667, 0.4179], ["Ga", 0.0, 0.5, 0.3762], ["Ga", 0.1667, 0.8333, 0.3762], ["Ga", 0.0, 0.0, 0.3762], ["Ga", 0.1667, 0.3333, 0.3762], ["Ga", 0.3333, 0.6667, 0.3762], ["Ga", 0.3333, 0.1667, 0.3762], ["Ga", 0.5, 0.5, 0.3762], ["Ga", 0.6667, 0.8333, 0.3762], ["Ga", 0.5, 0.0, 0.3762], ["Ga", 0.6667, 0.3333, 0.3762], ["Ga", 0.8333, 0.6667, 0.3762], ["Ga", 0.8333, 0.1667, 0.3762], ["N", 0.1667, 0.6667, 0.3626], ["N", 0.3333, 1.0, 0.3626], ["N", 0.1667, 0.1667, 0.3626], ["N", 0.3333, 0.5, 0.3626], ["N", 0.5, 0.8333, 0.3626], ["N", 0.5, 0.3333, 0.3626], ["N", 0.6667, 0.6667, 0.3626], ["N", 0.8333, 1.0, 0.3626], ["N", 0.6667, 0.1667, 0.3626], ["N", 0.8333, 0.5, 0.3626], ["N", 0.0, 0.8333, 0.3626], ["N", 1.0, 0.3333, 0.3626], ["H", 0.3333, 1.0, 0.3409], ["H", 0.1667, 0.1667, 0.3409], ["H", 0.3333, 0.5, 0.3409], ["H", 0.5, 0.8333, 0.3409], ["H", 0.6667, 0.6667, 0.3409], ["H", 0.6667, 0.1667, 0.3409], ["H", 0.8333, 0.5, 0.3409], ["H", 0.0, 0.8333, 0.3409], ["H", 1.0, 0.3333, 0.3409], ["Ga", 0.9998, 0.5021, 0.9977], ["Ga", 0.1658, 0.83, 0.0003], ["Ga", 0.0003, 0.9993, 0.0031], ["Ga", 0.1662, 0.3305, 0.9987], ["Ga", 0.3371, 0.673, 0.9963], ["Ga", 0.3335, 0.1678, 0.002], ["Ga", 0.5015, 0.5043, 0.9997], ["Ga", 0.6724, 0.8326, 0.0007], ["Ga", 0.5013, 0.9985, 0.0061], ["Ga", 0.6625, 0.3336, 0.9977], ["Ga", 0.8344, 0.6634, 0.0045], ["Ga", 0.8266, 0.1624, 0.9962], ["N", 0.168, 0.6671, 0.0133], ["N", 0.3332, 0.9983, 0.0139], ["N", 0.1674, 0.1673, 0.015], ["N", 0.3335, 0.5021, 0.0123], ["N", 0.5061, 0.8341, 0.014], ["N", 0.4984, 0.336, 0.0134], ["N", 0.6664, 0.6655, 0.0153], ["N", 0.834, 0.0016, 0.0136], ["N", 0.6661, 0.1687, 0.0133], ["N", 0.8313, 0.4936, 0.0138], ["N", 0.0018, 0.8323, 0.0151], ["N", 0.9963, 0.3309, 0.0113], ["Ga", 0.1668, 0.666, 0.0545], ["Ga", 0.332, 0.9994, 0.0561], ["Ga", 0.1668, 0.1681, 0.0558], ["Ga", 0.3331, 0.5003, 0.0541], ["Ga", 0.5002, 0.8313, 0.0557], ["Ga", 0.5007, 0.3348, 0.055], ["Ga", 0.6657, 0.6662, 0.0561], ["Ga", 0.833, 0.001, 0.0551], ["Ga", 0.6688, 0.1689, 0.0552], ["Ga", 0.8336, 0.4978, 0.0551], ["Ga", 0.0007, 0.8334, 0.0562], ["Ga", 0.9994, 0.333, 0.0536], ["N", 0.0, 0.5, 0.0689], ["N", 0.1667, 0.8333, 0.0689], ["N", 0.0, 0.0, 0.0689], ["N", 0.1667, 0.3333, 0.0689], ["N", 0.3333, 0.6667, 0.0689], ["N", 0.3333, 0.1667, 0.0689], ["N", 0.5, 0.5, 0.0689], ["N", 0.6667, 0.8333, 0.0689], ["N", 0.5, 0.0, 0.0689], ["N", 0.6667, 0.3333, 0.0689], ["N", 0.8333, 0.6667, 0.0689], ["N", 0.8333, 0.1667, 0.0689], ["Ga", 0.0, 0.5, 0.1106], ["Ga", 0.1667, 0.8333, 0.1106], ["Ga", 0.0, 0.0, 0.1106], ["Ga", 0.1667, 0.3333, 0.1106], ["Ga", 0.3333, 0.6667, 0.1106], ["Ga", 0.3333, 0.1667, 0.1106], ["Ga", 0.5, 0.5, 0.1106], ["Ga", 0.6667, 0.8333, 0.1106], ["Ga", 0.5, 0.0, 0.1106], ["Ga", 0.6667, 0.3333, 0.1106], ["Ga", 0.8333, 0.6667, 0.1106], ["Ga", 0.8333, 0.1667, 0.1106], ["N", 0.1667, 0.6667, 0.1242], ["N", 0.3333, 1.0, 0.1242], ["N", 0.1667, 0.1667, 0.1242], ["N", 0.3333, 0.5, 0.1242], ["N", 0.5, 0.8333, 0.1242], ["N", 0.5, 0.3333, 0.1242], ["N", 0.6667, 0.6667, 0.1242], ["N", 0.8333, 1.0, 0.1242], ["N", 0.6667, 0.1667, 0.1242], ["N", 0.8333, 0.5, 0.1242], ["N", 0.0, 0.8333, 0.1242], ["N", 1.0, 0.3333, 0.1242], ["Ga", 0.1667, 0.6667, 0.1659], ["Ga", 0.3333, 1.0, 0.1659], ["Ga", 0.1667, 0.1667, 0.1659], ["Ga", 0.3333, 0.5, 0.1659], ["Ga", 0.5, 0.8333, 0.1659], ["Ga", 0.5, 0.3333, 0.1659], ["Ga", 0.6667, 0.6667, 0.1659], ["Ga", 0.8333, 1.0, 0.1659], ["Ga", 0.6667, 0.1667, 0.1659], ["Ga", 0.8333, 0.5, 0.1659], ["Ga", 0.0, 0.8333, 0.1659], ["Ga", 1.0, 0.3333, 0.1659], ["N", 0.0, 0.5, 0.1795], ["N", 0.1667, 0.8333, 0.1795], ["N", 0.0, 0.0, 0.1795], ["N", 0.1667, 0.3333, 0.1795], ["N", 0.3333, 0.6667, 0.1795], ["N", 0.3333, 0.1667, 0.1795], ["N", 0.5, 0.5, 0.1795], ["N", 0.6667, 0.8333, 0.1795], ["N", 0.5, 0.0, 0.1795], ["N", 0.6667, 0.3333, 0.1795], ["N", 0.8333, 0.6667, 0.1795], ["N", 0.8333, 0.1667, 0.1795], ["Ga", 0.0, 0.5, 0.2212], ["Ga", 0.1667, 0.8333, 0.2212], ["Ga", 0.0, 0.0, 0.2212], ["Ga", 0.1667, 0.3333, 0.2212], ["Ga", 0.3333, 0.6667, 0.2212], ["Ga", 0.3333, 0.1667, 0.2212], ["Ga", 0.5, 0.5, 0.2212], ["Ga", 0.6667, 0.8333, 0.2212], ["Ga", 0.5, 0.0, 0.2212], ["Ga", 0.6667, 0.3333, 0.2212], ["Ga", 0.8333, 0.6667, 0.2212], ["Ga", 0.8333, 0.1667, 0.2212], ["N", 0.1667, 0.6667, 0.2348], ["N", 0.3333, 1.0, 0.2348], ["N", 0.1667, 0.1667, 0.2348], ["N", 0.3333, 0.5, 0.2348], ["N", 0.5, 0.8333, 0.2348], ["N", 0.5, 0.3333, 0.2348], ["N", 0.6667, 0.6667, 0.2348], ["N", 0.8333, 1.0, 0.2348], ["N", 0.6667, 0.1667, 0.2348], ["N", 0.8333, 0.5, 0.2348], ["N", 0.0, 0.8333, 0.2348], ["N", 1.0, 0.3333, 0.2348], ["H", 0.3333, 1.0, 0.2565], ["H", 0.1667, 0.1667, 0.2565], ["H", 0.3333, 0.5, 0.2565], ["H", 0.5, 0.8333, 0.2565], ["H", 0.6667, 0.6667, 0.2565], ["H", 0.6667, 0.1667, 0.2565], ["H", 0.8333, 0.5, 0.2565], ["H", 0.0, 0.8333, 0.2565], ["H", 1.0, 0.3333, 0.2565], ["Si", 0.1628, 0.0061, 0.951], ["Si", 0.9454, 0.4095, 0.8865], ["O", 0.9773, 0.6275, 0.68], ["O", 0.0094, 0.5226, 0.6338], ["La", 0.3735, 0.3252, 0.9266], ["O", 0.3041, 0.1477, 0.6374], ["O", 0.2508, 0.7146, 0.7612], ["O", 0.828, 0.7627, 0.8221], ["La", 0.7736, 0.3441, 0.8296], ["La", 0.4239, 0.658, 0.7423], ["La", 0.1902, 0.5121, 0.9339], ["O", 0.3844, 0.5402, 0.7855], ["Si", 0.2307, 0.0894, 0.7232], ["La", 0.3358, 0.3225, 0.7713], ["La", 0.569, 0.6143, 0.8179], ["O", 0.0399, 0.7891, 0.8812], ["N", 0.5199, 0.5937, 0.703], ["O", 0.7837, 0.1224, 0.9584], ["Si", 0.3313, 0.8151, 0.652], ["O", 0.2132, 0.2033, 0.7024], ["O", 0.8449, 0.8781, 0.6838], ["O", 0.6956, 0.8066, 0.9618], ["O", 0.946, 0.5153, 0.744], ["O", 0.7909, 0.9796, 0.894], ["La", 0.3308, 0.5205, 0.6702], ["O", 0.5797, 0.7403, 0.8626], ["O", 0.7377, 0.6809, 0.917], ["O", 0.7961, 0.4013, 0.8806], ["O", 0.1926, 0.886, 0.823], ["O", 0.1493, 0.0218, 0.9176], ["O", 0.1825, 0.297, 0.9002], ["O", 0.1739, 0.0944, 0.7547], ["La", 0.1081, 0.7244, 0.7232], ["O", 0.8289, 0.1891, 0.6378], ["O", 0.3552, 0.5122, 0.8481], ["O", 0.443, 0.2187, 0.8984], ["O", 0.6576, 0.8038, 0.6365], ["N", 0.5969, 0.392, 0.8112], ["O", 0.0118, 0.535, 0.9592], ["La", 0.2686, 0.0322, 0.8709], ["O", 0.6832, 0.3545, 0.6388], ["Si", 0.4695, 0.2202, 0.8147], ["La", 0.8124, 0.5846, 0.7728], ["La", 0.6142, 0.9759, 0.8578], ["N", 0.1757, 0.8134, 0.6399], ["O", 0.4413, 0.1316, 0.7844], ["O", 0.4799, 0.4964, 0.6387], ["Si", 0.8861, 0.1631, 0.799], ["N", 0.3514, 0.7679, 0.8501], ["O", 0.1555, 0.8602, 0.9607], ["Si", 0.6946, 0.665, 0.9501], ["Si", 0.6104, 0.5196, 0.7183], ["O", 0.5803, 0.9502, 0.7581], ["O", 0.6249, 0.4187, 0.6947], ["La", 0.886, 0.903, 0.7311], ["N", 0.4764, 0.9685, 0.6425], ["O", 0.9897, 0.8028, 0.7634], ["O", 0.8334, 0.0127, 0.7822], ["La", 0.3759, 0.8922, 0.7977], ["Si", 0.6637, 0.8993, 0.7791], ["La", 0.8532, 0.833, 0.8705], ["La", 0.0792, 0.4623, 0.7728], ["O", 0.511, 0.1257, 0.8367], ["N", 0.2095, 0.4082, 0.7366], ["O", 0.5577, 0.4381, 0.7488], ["O", 0.1712, 0.3195, 0.9598], ["O", 0.3878, 0.1183, 0.7197], ["O", 0.9719, 0.0381, 0.632], ["La", 0.9598, 0.1224, 0.9269], ["N", 0.679, 0.1691, 0.6953], ["O", 0.3744, 0.6294, 0.8993], ["O", 0.8205, 0.6545, 0.9655], ["O", 0.8995, 0.6934, 0.6331], ["O", 0.3166, 0.2042, 0.8241], ["La", 0.1532, 0.2861, 0.8515], ["O", 0.0966, 0.3491, 0.6828], ["O", 0.0607, 0.5639, 0.8983], ["O", 0.8167, 0.1351, 0.8304], ["La", 0.5413, 0.8256, 0.9263], ["O", 0.5837, 0.8648, 0.8092], ["La", 0.0923, 0.9949, 0.6606], ["O", 0.6263, 0.3132, 0.96], ["La", 0.6597, 0.2246, 0.9212], ["O", 0.5399, 0.533, 0.9592], ["O", 0.3065, 0.1392, 0.9629], ["O", 0.834, 0.257, 0.7821], ["La", 0.7189, 0.9954, 0.6656], ["O", 0.0224, 0.0009, 0.964], ["La", 0.7049, 0.647, 0.6636], ["Si", 0.4025, 0.6592, 0.865], ["O", 0.9172, 0.2973, 0.9108], ["O", 0.0097, 0.3998, 0.8561], ["La", 0.9804, 0.6849, 0.9275], ["O", 0.7723, 0.6476, 0.7242], ["O", 0.9542, 0.539, 0.8081], ["O", 0.6616, 0.7626, 0.7661], ["O", 0.1167, 0.9374, 0.7098], ["La", 0.6215, 0.183, 0.7398], ["La", 0.1036, 0.6713, 0.8483], ["La", 0.5016, 0.2, 0.668], ["O", 0.0562, 0.239, 0.8004], ["La", 0.8719, 0.3588, 0.6735], ["O", 0.9626, 0.1454, 0.7211], ["La", 0.0514, 0.959, 0.8028], ["Si", 0.112, 0.2785, 0.7127], ["N", 0.3618, 0.711, 0.958], ["Si", 0.0208, 0.6647, 0.6471], ["O", 0.0632, 0.0373, 0.8533], ["O", 0.535, 0.0039, 0.9025], ["O", 0.3262, 0.6776, 0.6352], ["O", 0.3098, 0.7577, 0.6852]]}, "definitions": "The barrier for holes is the channel's valence edge less the insulator's, and that for electrons is the insulator's conduction edge less the channel's. By our own rule, the glass's valence edge passes over one filled level for every 20 anions, which in oxides usually puts it 0.2 to 0.7 eV under the highest, and with nitrogen can put it further. Its conduction edge passes over up to as many empty levels that are spread over fewer than ten atoms.", "run_times": ["r²SCAN and HSE06 on the channel's crystal (4 atoms): 11 s on 16 vCPUs (Intel Xeon).", "melt, quench and vibrations of the glass with PET-MAD, 6 runs (103 atoms): 1,411 to 2,425 s each on 4 vCPUs (AMD EPYC).", "r²SCAN relaxation of the glass in the DFT code, 6 runs (103 atoms): 121 to 479 s each on 16 vCPUs (AMD EPYC).", "levels of the glass in the DFT code, once with HSE06 and twice with dielectric-dependent PBE0, 6 runs (103 atoms): 259 to 692 s each on 16 vCPUs (AMD EPYC, Intel Xeon).", "melt and quench of the insulator on the channel with PET-MAD, 10 runs (279 atoms): 893 to 1,565 s each on 16 vCPUs (AMD EPYC, Intel Xeon).", "r²SCAN relaxation of the stack in the DFT code, 10 runs (369 atoms): 496 to 1,208 s each on 16 vCPUs (AMD EPYC, Intel Xeon)."]}